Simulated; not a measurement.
{"formula": "CaCu2O3", "space_group": "Cmmm", "property": "vacancy", "of": {"defect": "O vacancy", "site": ["O", "4j", 0, 0.166, 0.5], "charge": 0}, "method": {"name": "r²SCAN supercell, relaxed in a fixed cell", "program": "dft", "known_error": "In 25 pure metals the vacancy's energy was 0.3 eV from the measured one on average and up to 1.1 eV off, and O's in twelve oxides 0.8 eV and up to 1.9; no alloy or metallic compound was checked, and of magnetic compounds only two oxides, whose O vacancies were 0.3 and 0.9 eV too high."}, "notes": ["It is in an antiferromagnetic supercell of 96 atoms that repeats every 10.4 Å.", "In the compound the chemical potential of O is at most its element's, and wherever it is lower, the vacancy costs less by as much.", "Only the neutral defect was calculated, though in a crystal with a gap a charged one may cost less.", "An element's sites are numbered in the order in which the structure lists them.", "The remaining notes are on the crystal's structure and ground state.", "r²SCAN can choose the wrong magnetic order, or give one to a crystal that really has none."], "caution": "The crystal's structure or ground state is in some doubt; see the notes after the results.", "structure": {"cell": {"a": 3.871, "b": 11.393, "c": 3.224}, "sites": [["Ca", "2a", 0, 0, 0], ["Cu", "4j", 0, 0.334, 0.5], ["O", "2c", 0.5, 0, 0.5], ["O", "4j", 0, 0.166, 0.5]], "relaxed_in": "r²SCAN", "starting_structure": "a calculated one from the Open Quantum Materials Database"}, "values": {"formation_energy_with_its_atom_put_in_its_element_eV": 2.56, "the_same_with_no_atom_moved_eV": 3.12, "element_as": "O₂ molecules", "change_of_net_moment_muB": 0.0}, "ground_state": {"method": "r²SCAN", "program": "dft", "energy_above_hull_meV_per_atom": 41, "magnetic_order": "antiferromagnetic"}, "notes_on_the_results": {"notes": ["Of the sites that DFT relaxed, the cheapest is O2.", "Relaxing moves the nearest atoms: 3 Cu by 0.08 Å inwards on average.", "The crystal's gap in r²SCAN is 1.03 eV, and the vacancy leaves 2.0 electrons in it, about 0.3 eV above the valence band, and 1.0 empty states in it, about 0.7 eV above the valence band.", "A learned potential (PET-OMat) gave DFT its first guesses, and found no other low minimum by pushing the atoms around this vacancy. Also relaxed: O1, 0.62 eV higher (its largest move is O's 0.13 Å).", "The remaining notes are on the crystal's structure and ground state.", "Without a U, the gap in r²SCAN of a compound with moments on an open d shell can be several times too narrow."]}, "run_times": {"this_property": ["The learned potential PET-OMat, relaxations of a supercell with a vacancy (95 atoms, 2 defect positions): 51 s on 16 vCPUs (AMD EPYC).", "r²SCAN relaxation in a fixed cell, 3 runs (9 k-points, spin-polarised): from 2.0 min (95 atoms, 5 steps) to 3.2 min (96 atoms, 4 steps) on 16 vCPUs (Intel Xeon), summing to 7.4 min.", "r²SCAN single point, 2 runs (12 atoms, spin-polarised): 14 s (72 k-points) and 20 s (144 k-points) on 4 vCPUs (Intel Xeon).", "r²SCAN single point, 3 runs (95 atoms, spin-polarised): from 84 s (9 k-points) to 3.6 min (18 k-points) on 16 vCPUs (Intel Xeon), summing to 6.8 min.", "Together these used 4.1 vCPU-hours.", "Its runs, timed or not, include those on the perfect crystal, but not any shared ones behind its element's energy."]}}